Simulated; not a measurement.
{"formula": "Cd2TeO5", "space_group": "C2/c", "property": "Bader charges", "method": {"name": "r²SCAN, with Bader's analysis of the density", "program": "our DFT code", "known_error": "In our tests on over 100 crystals, our DFT code's and VASP's mean charges of an element differed by 0.01 e in the median, and by about 0.3 e at most, in perchlorates, where our DFT code's match a calculation with all the electrons."}, "notes": ["A Bader charge is not an oxidation state: in a salt it's usually smaller, and in an alloy it also counts how the atoms share the space.", "Our own script averages the atoms' charges, and gives any maximum of the density on a bond between two like atoms of a non-metal or metalloid to those atoms.", "The values leave out spin–orbit coupling.", "The remaining notes are on the crystal's structure and ground state.", "The gap of an oxide of Zn, Cd, In or tetravalent Sn in r²SCAN is often half the real one."], "values": {"mean_charges_e": {"Cd": 1.38, "Te": 3.43, "O": -1.24}, "mean_basin_volumes_Å3": {"Cd": 14.8, "Te": 8.6, "O": 13.0}}, "structure": {"cell": {"a": 11.068, "b": 5.331, "c": 7.458, "beta": 110.57}, "sites": [["Cd", "8f", 0.1626, 0.4754, 0.3166], ["Te", "4a", 0, 0, 0], ["O", "4e", 0, 0.1301, 0.25], ["O", "8f", 0.113, 0.2702, 0.0128], ["O", "8f", 0.1486, 0.2108, 0.6098]], "relaxed_in": "r²SCAN", "starting_structure": "a calculated one from the Alexandria database"}, "ground_state": {"method": "r²SCAN", "program": "our DFT code", "energy_above_hull_meV_per_atom": 13, "magnetic_order": "none"}, "run_times": {"this_property": ["Our DFT code, r²SCAN single point with Bader charges (16 atoms, 200 k-points): 19 s on 16 vCPUs (Intel Xeon)."]}}